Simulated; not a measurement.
{"formula": "Ag3SeF8", "space_group": "C222", "property": "surface energy and work function", "of": {"face": "(1 1 0)", "termination": "half a plane of Ag, with F at 1.25 Å beneath it as cut"}, "method": {"name": "r²SCAN on a slab", "program": "dft"}, "notes": ["The cut leaves half of one plane on each side, and a face that ends in a whole plane can have very different values.", "The slab is bare and stoichiometric. A learned potential (PET-OMat) chose its cut and starting positions, from which r²SCAN relaxed it, with its middle held.", "The remaining notes are on the crystal's structure and ground state.", "Without a U, r²SCAN can turn an insulating oxide or halide with moments into a metal.", "r²SCAN can give a metal moments that are too large, or that the real one lacks, and can choose the wrong order."], "caution": "The crystal's structure or ground state is in some doubt; see the notes after the results.", "structure": {"cell": {"a": 5.577, "b": 10.938, "c": 6.91}, "sites": [["Ag", "2a", 0, 0, 0], ["Ag", "4k", 0.25, 0.25, 0.7607], ["Se", "2d", 0, 0, 0.5], ["F", "4g", 0, 0.1954, 0], ["F", "4h", 0, 0.1817, 0.5], ["F", "8l", 0.2373, 0.0118, 0.7028]], "relaxed_in": "r²SCAN", "starting_structure": "a calculated one from the Alexandria database", "slab": {"atoms": 72, "thickness_A": 14.9, "surface_cell": {"a": 6.14, "b": 13.82, "gamma": 90.0}}}, "values": {"surface_energy_J_per_m2": null, "work_function_eV": null}, "ground_state": {"method": "r²SCAN", "program": "dft", "energy_above_hull_meV_per_atom": 112, "magnetic_order": "antiferromagnetic", "kind_of_order_is_decided_in_this_method": false}, "notes_on_the_results": {"notes": ["The relaxed slab lies lower in energy than the crystal, so it has found another structure. So its figures are unreliable, and none is given as a value.", "The cut breaks 4.7 Ag–F (2.24 to 2.40 Å) bonds per nm², besides 2.4 Ag–F (2.64 Å) contacts, for the two new faces together.", "The remaining notes are on the crystal's structure and ground state.", "The magnetic order is undecided, since the lowest states are too close to rank with confidence.", "The ground state's Fermi level lies about 0.2 eV below a gap of about 2.8 eV, with 2 holes between them for every 24 atoms."], "on_the_method": {"known_error": "None applies, since it gives no value."}}, "run_times": {"this_property": ["The learned potential PET-OMat, first guess at the structure, which DFT may not use (24 atoms): 15 s on 4 vCPUs (AMD EPYC).", "The learned potential PET-OMat, screening and relaxations of candidate slabs, 4 runs: from 3.5 min (at most 96 atoms, 1 face) to 12 min (at most 96 atoms, 12 faces) on 16 vCPUs, summing to 26 min.", "r²SCAN relaxation in a fixed cell, 7 runs (spin-polarised, cell with vacuum): from 2.4 min (24 atoms, 42 k-points, 7 steps) to 49 min (72 atoms, 18 k-points, 19 steps) on 16 vCPUs (Intel Xeon), summing to 2.8 h.", "r²SCAN single point, 11 runs (spin-polarised): from 1.7 min (48 atoms, 250 k-points) to 15 min (72 atoms, 36 k-points, cell with vacuum) on 16 vCPUs, summing to 58 min.", "Together these used 67 vCPU-hours.", "These runs were for 6 cuts of its faces together."]}}